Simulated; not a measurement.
{"formula": "Y2CSe", "space_group": "R3m", "property": "relaxed structure and formation energy", "method": {"name": "r²SCAN", "program": "dft", "known_error": "On compounds other than oxides and halides in our tests, it missed measured formation enthalpies by 0.06 eV per atom and volumes by 1.6% on average. Its competing phases and elements may have used any of our builds. Put on one zero, their energies agreed within 0.13 meV per atom in nine of ten, but about one magnetic run in fifty ended in another state."}, "notes": ["A learned potential took the relaxation's first steps, and DFT finished it. No distortion of lower symmetry was looked for, except any that an order of spins or orbitals brings, so the crystal may be unstable against one.", "The hull is built from a list of measured and predicted phases of these elements, in the same method. Most of those were relaxed by a learned potential and then loosely by DFT, which in a few left the potential's cell as it was.", "In our tests the cohesive energies of 22 transition metals missed by 0.4 eV per atom on average, and a compound carries its elements' errors in proportion.", "A label such as Y1 counts that element's sites, in the structure's order.", "The formation energy is relative to hcp Y (ferromagnetic in r²SCAN, unlike the real metal; the moments lower that metal by about 40 meV per Y atom), graphite and trigonal Se."], "caution": "Some of these results are doubtful; see the notes after them.", "structure": {"cell": {"a": 3.736, "c": 20.142}, "sites": [["Y", "3a", 0, 0, 0], ["Y", "3a", 0, 0, 0.2], ["C", "3a", 0, 0, 0.5989], ["Se", "3a", 0, 0, 0.7677]], "relaxed_in": "r²SCAN", "before_relaxation": {"source": "a calculated one from the Alexandria database", "space_group": "R3m", "cell": {"a": 3.743, "c": 20.232}, "sites": [["Y", "3a", 0, 0, 0], ["Y", "3a", 0, 0, 0.2003], ["C", "3a", 0, 0, 0.599], ["Se", "3a", 0, 0, 0.7676]]}}, "values": {"formation_energy_eV_per_atom": -1.338, "energy_above_hull_meV_per_atom": 72, "cohesive_energy_eV_per_atom": 5.93, "band_gap_eV": 0.65, "gap_is_direct": false, "least_direct_gap_eV": 0.7, "density_g_per_cm3": 5.5, "volume_Å3_per_atom": 20.29, "magnetic_order": "none", "dimensions_of_bonding": 3, "is_polar": true, "nearest_neighbours_Å": {"Y–C": 2.53, "Y–Se": 2.94}, "neighbours": {"Y1": "3 C at 2.55 Å, 3 Se at 2.96 Å and 3 Y at 3.44 Å [YC₃Se₃ trigonal prism]", "Y2": "3 C at 2.53 Å, 3 Se at 2.94 Å and 3 Y at 3.44 Å [YC₃Se₃ octahedron, angles 79 to 95°]", "C": "6 Y (3 at 2.53 and 3 at 2.55 Å)", "Se": "6 Y (3 at 2.94 and 3 at 2.96 Å)"}, "lowest_mixture_of_other_formulas": [{"formula": "Y3CSe2", "space_group": "Fddd", "share_of_atoms": 0.625, "formation_energy_eV_per_atom": -1.649, "structure_is_by_analogy": true}, {"formula": "Y6C3Se2", "space_group": "C2/m", "share_of_atoms": 0.229, "formation_energy_eV_per_atom": -1.14, "structure_is_from": "Alexandria"}, {"formula": "Y3C4", "space_group": "P4/mnc", "share_of_atoms": 0.146, "formation_energy_eV_per_atom": -0.475, "structure_is_from": "the Materials Project"}], "energy_above_that_mixture_meV_per_atom": 23}, "notes_on_the_results": {"notes": ["With a gap as narrow as this crystal's, r²SCAN can put the wrong valley lowest, as it does in Ge.", "Through its 3 C and 3 Se, each Y shares a face with 1 Y, edges with 9 Y, and corners with 9 Y (Y–C/Se–Y 137 to 179°).", "The crystal lies 72 meV per atom above another structure of this formula, one from Alexandria in space group R-3m. That structure has a formation energy of −1.410 eV per atom and 20.2 Å³ per atom, and is listed with 4 atoms in its primitive cell. On its own mesh of k-points, that structure's gap is 0.1 eV in r²SCAN (a full calculation, which looks between those k-points, may find it up to 1 eV narrower, or closed).", "No moments survive from a start with parallel spins.", "The band gap is indirect, from the zone-boundary point k = (0, 0, 1.5) to the zone-boundary point k = (0, 0.5, 1). The least direct gap lies at the zone-boundary point k = (0, 0.5, 1). Here k is in the reciprocal axes of the conventional cell.", "At its size, the gap in r²SCAN is typically 20 to 40% too narrow, by our tests, and can be under half the real one."]}, "run_times": {"relaxation_and_ground_state": ["The learned potential PET-MAD, first guess at the structure, which DFT may not use (4 atoms): 18 s on 4 vCPUs (Intel Xeon).", "r²SCAN single point, 3 runs (4 atoms): from 9 s (512 k-points) to 13 s (500 k-points) on 4 vCPUs (Intel Xeon), summing to 32 s.", "r²SCAN relaxation (4 atoms, 256 k-points, 5 steps): 14 s on 4 vCPUs (Intel Xeon).", "r²SCAN single point with band energies, 2 runs (4 atoms, 338 k-points): 11 s (bands at 15 k-points) and 19 s (bands at 155 k-points) on 4 vCPUs (Intel Xeon).", "Together these used 6.3 vCPU-minutes."]}}